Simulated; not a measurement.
{"subject": "Diffusion of one Ru adatom on Mo(110) with Ge in a quarter of its top layer", "series": ["Adatoms on Mo(110) with Ge in a quarter of its top layer, in which the adatom changes", "Ru adatoms on Mo(110), with a solute in a quarter of its top layer, in which the solute changes"], "substrate": "The cell has Mo₆₀Ge₄ and one adatom, in 10.89 × 10.89 Å at 109°, and is 22.2 Å high. It was cut from the bcc crystal (a = 3.143 Å in r²SCAN+rVV10), with close-packed rows along x, and its lowest 32 atoms are held. The added element's arrangement is a chosen model, p(2×2), and wasn't compared with others, such as mixed, clustered or misfitted ones. The clean slab was relaxed in each semilocal method, also from one random shake, which found nothing lower by over 0.02 eV. No other reconstruction was tried, whatever the real face does.", "method": {"r²SCAN+rVV10": "Plane-wave PAW in the DFT code, with a cutoff of 450 eV (the middle of a smooth one), 3 × 3 k-points centred on Γ, Gaussian smearing of 0.15 eV extrapolated to zero, and a dipole correction. Spin is collinear, with a free moment. Each site and saddle is converged to 0.03 eV/Å on DFT's own forces, and each saddle's DFT curvature along its path is negative or nearly zero, unless a doubt says otherwise. Forces had an SCF tolerance of 1e-6 eV an atom, which is looser than the default. Each energy had the default, and the program's search for lower electronic states.", "PBEsol": "Converged in the same way at its own lattice constant (-0.4%), with a cutoff of 420 eV. Its points began at r²SCAN+rVV10's, and it had no search of its own for other sites or paths.", "RPBE": "Converged in the same way at its own lattice constant (+1.0%), with a cutoff of 420 eV. Its points began at r²SCAN+rVV10's, and it had no search of its own for other sites or paths.", "search": "The learned potential PET-MAD-S v1.6.0, corrected to this case's 33 r²SCAN+rVV10 points, proposed the structures. From 14 unlike places it found 3 sites and traced 8 paths between sites, and 6 exchanges with one surface atom, of which DFT followed the lowest if it came within about 0.6 eV of the hops. Every energy here is DFT's, but which sites a saddle joins, and the stability of each point in other directions, rest on that corrected potential.", "left_out": "The energies have no zero-point or thermal part, and no spin–orbit coupling. The cell is neutral, and the surface has no defects but those named."}, "known_errors": ["No measurement on a strained, capped, alloyed or partly covered metal was compared. Against 87 measured barriers on flat faces, mostly of metals, r²SCAN+rVV10's median error is 26% (0.08 eV), more often too high than too low, which misses our mark of 20%. Between cases that share an adatom or a substrate and differ by over 0.1 eV, it has the right order in 169 of 186 pairs, with a mean error of 47% of the mean difference. The measurements have errors too, and those of different laboratories sometimes differ severalfold. On the 67 that all three have, the median errors are 25% in r²SCAN+rVV10, 26% in PBEsol and 19% in RPBE.", "Against 26 measured adsorption energies of metal atoms, nearly all on metals, r²SCAN+rVV10's median error is 26% (0.53 eV; always guessing the measured median gives 15%), and it binds too strongly in 21. That misses our mark of 10%.", "A harder search from other starts, begun on another potential, was made for 24 random cases of this sort. It changed none of 31 barriers by over 0.03 eV, and 2 more had a value in only one of the searches. Rearranged structures are only met by chance, and it met one over 0.1 eV below the usual search's lowest in 1 of those cases. In one its lowest site was 1.6 eV (20%) higher.", "In 15 random cases on flat metals, two more layers with a finer k-mesh and more vacuum changed barriers by a mean of 0.01 eV (2% of their mean size) and at most 0.03 eV, and adsorption energies by a mean of 0.04 eV (1% or less of their mean size) and at most 0.14 eV. In 1 case the larger cell gave no barrier. In one more the two cells' lowest sites were unlike structures, 2.8 eV apart.", "In 11 random cases on flat metals, a wider cell changed barriers by a mean of 0.01 eV (3% of their mean size) and at most 0.07 eV, and adsorption energies by a mean of 0.04 eV (1% of their mean size) and at most 0.11 eV. In one more the two cells' lowest sites were unlike structures, 1.1 eV apart."], "meanings": "An adsorption energy is from the clean slab and the free atom, and is negative where the atom binds. A barrier for hopping is the highest saddle on the lowest route that was found from the adatom's lowest site to a copy of it, less that site's energy. A structure counts as rearranged, and not as a site, if an atom of the slab has left its place, or if the adatom lies over 2 Å below where it would touch the slab from above (by covalent radii). In an exchange the adatom takes a surface atom's place, and that atom becomes the adatom. Its barrier also counts from the lowest site.", "energies_eV": {"barrier for hopping, in the easiest direction": {"r²SCAN+rVV10": 0.708, "PBEsol": 0.745, "RPBE": 0.661}, "barrier for exchange with a surface atom": {"r²SCAN+rVV10": 0.442, "PBEsol": 0.419, "RPBE": 0.422}, "adsorption energy": {"r²SCAN+rVV10": -5.42, "PBEsol": -6.468, "RPBE": -5.012}, "energy after an exchange, from the adatom's lowest site": {"r²SCAN+rVV10": -0.925}}, "agreement_between_methods": ["The barrier for hopping spans 0.084 eV among these 3 methods, or 12% of their mean size.", "The adsorption energy spans 1.456 eV among these 3 methods, or 26% of their mean size.", "Of the easiest hop and exchange, exchange is lower in r²SCAN+rVV10, PBEsol and RPBE.", "They agree on the sign of each energy that more than one of them gives."], "rates_per_second": {"about": "At 25, 100, 250 and 400 °C, for crossing one copy of that saddle from the site that its barrier counts from, by transition-state theory with no tunnelling or recrossing. Every method takes r²SCAN+rVV10's prefactors, which treat the adatom alone, on a held slab, as a quantum harmonic oscillator. The prefactors haven't been checked against measurements, and an error of 0.1 eV in a barrier changes a rate 49-fold at 25 °C and 5.6-fold at 400 °C.", "hopping, in the easiest direction": {"prefactor": "1.6e12, 1.6e12, 1.6e12, 1.6e12 (from vibrations of 2.0, 4.4 and 5.7 THz at the site, and 4.9 and 6.5 THz across the saddle)", "r²SCAN+rVV10": "1.7e0, 4.3e2, 2.4e5, 7.9e6", "PBEsol": "4.0e-1, 1.4e2, 1.1e5, 4.2e6", "RPBE": "1.1e1, 1.9e3, 6.8e5, 1.8e7", "fastest_over_slowest": "26, 14, 6.4, 4.3"}, "exchange with a surface atom": {"prefactor": "1.6e12, 1.6e12, 1.6e12, 1.6e12 (assumed to be that for hopping in the easiest direction, so these rates may be tenfold off or more)", "r²SCAN+rVV10": "5.3e4, 1.7e6, 8.7e7, 7.8e8", "PBEsol": "1.3e5, 3.5e6, 1.5e8, 1.2e9", "RPBE": "1.2e5, 3.2e6, 1.4e8, 1.1e9", "fastest_over_slowest": "2.4, 2, 1.7, 1.5"}}, "routes_in_r²SCAN+rVV10": {"barrier for hopping, in the easiest direction": "Routes of this height span the whole plane. On the corrected potential one of them has 3 moves, of 2.5, 0.8 and 2.3 Å, and advances by (5.5, 0.0) Å.", "barrier for exchange with a surface atom": "On the corrected potential the Ge atom that is pushed out ends 2.9 Å from where the adatom was."}, "sites_and_saddles_in_r²SCAN+rVV10": {"lowest site": {"place": "a long bridge (the lattice's own site)", "nearest_neighbours_A": "1 Mo at 2.38, 1 Ge at 2.40, 2 Mo at 2.57", "height_over_the_clean_slab's_outermost_atom_A": 1.33, "most_displaced_atom_of_the_slab": "Ge, by 0.46 Å", "adatom's_Bader_charge_e": -0.59, "adatom's_Hirshfeld_moment_muB": 0.28, "cell's_moment_muB": 0.32, "change_in_the_work_function_eV": -0.19, "atoms_around_the_adatom_A": "Ru 0.00 0.00 0.00; Mo 1.06 1.51 -1.50; Ge -1.16 -1.64 -1.32; Mo 1.71 -1.23 -1.47; Mo -1.73 1.20 -1.47; Mo 0.03 0.04 -3.65"}, "saddle of the hop": {"energy_over_the_lowest_site_eV": 0.708, "place": "a short bridge", "nearest_neighbours_A": "1 Mo at 2.21, 1 Ge at 2.33", "height_over_the_clean_slab's_outermost_atom_A": 1.52, "most_displaced_atom_of_the_slab": "Ge, by 0.36 Å", "adatom's_Bader_charge_e": -0.45, "adatom's_Hirshfeld_moment_muB": 0.33, "cell's_moment_muB": 0.4, "change_in_the_work_function_eV": -0.22, "adatom's_rough_share_of_the_motion_along_the_path": 0.89, "atoms_around_the_adatom_A": "Ru 0.00 0.00 0.00; Mo -1.44 0.00 -1.68; Ge 1.69 0.08 -1.61; Mo -0.47 -2.51 -1.69; Mo 0.42 2.55 -1.67; Mo 2.25 -2.55 -1.71; Mo -2.29 2.60 -1.72; Mo 0.41 -1.24 -3.82; Mo -0.43 1.30 -3.84"}, "saddle of the exchange": {"energy_over_the_lowest_site_eV": 0.442, "nearest_neighbours_A": "1 Ge at 2.36, 1 Mo at 2.44, 1 Mo at 2.45, 1 Mo at 2.47", "height_over_the_clean_slab's_outermost_atom_A": 0.74, "most_displaced_atom_of_the_slab": "Ge, by 1.47 Å, with its neighbours 1 Ru at 2.36, 1 Mo at 2.49, 2 Mo at 2.58 Å", "adatom's_Bader_charge_e": -0.66, "adatom's_Hirshfeld_moment_muB": 0.0, "change_in_the_work_function_eV": 0.12, "adatom's_rough_share_of_the_motion_along_the_path": 0.36, "atoms_around_the_adatom_A": "Ru 0.00 0.00 0.00; Ge 1.36 1.93 0.14; Mo 1.55 -1.63 -0.97; Mo -2.05 0.92 -0.97; Mo -1.33 -1.87 -0.90; Mo -0.21 -0.30 -2.95; Mo 3.49 0.93 -0.93; Mo -0.28 3.60 -0.93; Mo 2.47 -0.26 -3.07; Mo -1.07 2.25 -3.07; Mo 1.59 2.25 -3.03"}, "end of the exchange": {"energy_over_the_lowest_site_eV": -0.925, "nearest_neighbours_A": "1 Ge at 2.37, 1 Mo at 2.56, 2 Mo at 2.65, 1 Mo at 2.68, 2 Mo at 2.85, 2 Mo at 2.98, 1 Mo at 2.99", "height_over_the_clean_slab's_outermost_atom_A": -0.28, "most_displaced_atom_of_the_slab": "Ge, by 2.05 Å, with its neighbours 1 Ru at 2.37, 1 Mo at 2.55, 2 Mo at 2.81 Å", "place": "in the place of the atom that it pushed out", "adatom's_Bader_charge_e": -0.83, "adatom's_Hirshfeld_moment_muB": 0.0, "change_in_the_work_function_eV": 0.07, "atoms_around_the_adatom_A": "Ru 0.00 0.00 0.00; Ge 0.87 1.23 1.83; Mo -0.85 -1.20 -2.10; Mo 1.02 -2.45 0.07; Mo -2.65 0.14 0.07; Mo 1.01 1.43 -2.03; Mo 2.85 0.16 0.14; Mo -0.80 2.74 0.14; Mo -1.69 1.38 -2.03; Mo 1.86 -1.14 -2.03; Mo -1.72 -2.44 0.02; Mo 1.96 2.77 0.12"}, "other site 1": {"energy_over_the_lowest_site_eV": -0.001, "place": "0.2 Å from a long bridge (the lattice's own site)", "nearest_neighbours_A": "2 Mo at 2.36", "height_over_the_clean_slab's_outermost_atom_A": 1.44, "most_displaced_atom_of_the_slab": "Mo, by 0.16 Å", "adatom's_Bader_charge_e": -0.54, "adatom's_Hirshfeld_moment_muB": 0.0, "change_in_the_work_function_eV": -0.22, "atoms_around_the_adatom_A": "Ru 0.00 0.00 0.00; Mo -1.20 -1.26 -1.60; Mo 0.79 1.55 -1.60; Ge 1.70 -1.20 -1.42; Mo -1.99 1.40 -1.62; Mo -0.14 0.10 -3.74; Mo -0.21 -3.75 -1.66; Mo 3.47 1.45 -1.66"}}, "clean_surface": {"work_function_eV": {"r²SCAN+rVV10": 4.54, "PBEsol": 4.54, "RPBE": 4.27}, "top_layer's_d_band_centre_from_the_Fermi_level_eV": {"r²SCAN+rVV10": {"Mo": -0.21}}}, "free_atom": {"moment_muB": {"r²SCAN+rVV10": 4.0, "PBEsol": 4.0, "RPBE": 4.0}}, "run_times": ["r²SCAN+rVV10 relaxation of a bulk metal in the DFT code (1 atoms): 9 s on 8 vCPUs (AMD EPYC).", "r²SCAN+rVV10 relaxation of a clean slab (64 atoms): 378 s on 16 vCPUs (AMD EPYC).", "search for sites and paths on the learned potential PET-MAD-S v1.6.0 (65 atoms): 306 s on 8 vCPUs (AMD EPYC).", "r²SCAN+rVV10 single points that steer the search in the DFT code, 8 runs (65 atoms): 217 to 680 s each on 16 vCPUs (AMD EPYC, Intel Xeon).", "search for sites and paths on the learned potential PET-MAD-S v1.6.0, corrected to the DFT points so far, 3 runs (65 atoms): 563 to 583 s each on 8 vCPUs (AMD EPYC).", "r²SCAN+rVV10 points that settle a minimum, and its search for lower states, in the DFT code, 3 runs (65 atoms): 815 to 1,120 s each on 16 vCPUs (Intel Xeon, Intel Xeon 6975P-C).", "r²SCAN+rVV10 points that settle a saddle, and its search for lower states, in the DFT code, 3 runs (65 atoms): 650 to 1,590 s each on 16 vCPUs (AMD EPYC, Intel Xeon).", "r²SCAN+rVV10 single point of a clean slab, with the search for lower states, in the DFT code (64 atoms): 569 s on 16 vCPUs (AMD EPYC).", "r²SCAN+rVV10 states of a free atom in the DFT code (1 atoms): 40 s on 8 vCPUs (AMD EPYC).", "r²SCAN+rVV10 single points for the adatom's vibrations in the DFT code, 2 runs (65 atoms): 898 to 1,584 s each on 16 vCPUs (AMD EPYC, Intel Xeon).", "PBEsol relaxation of a bulk metal in the DFT code (1 atoms): 7 s on 8 vCPUs (AMD EPYC).", "PBEsol relaxation of a clean slab, 2 runs (64 atoms): 33 to 381 s each on 16 vCPUs (AMD EPYC, Intel Xeon).", "PBEsol single point of a clean slab, with the search for lower states, in the DFT code (64 atoms): 293 s on 16 vCPUs (AMD EPYC).", "PBEsol states of a free atom in the DFT code (1 atoms): 14 s on 8 vCPUs (AMD EPYC).", "PBEsol points that settle a minimum, and its search for lower states, in the DFT code, 2 runs (65 atoms): 327 to 358 s each on 16 vCPUs (AMD EPYC).", "PBEsol points that settle a saddle, and its search for lower states, in the DFT code, 3 runs (65 atoms): 417 to 590 s each on 16 vCPUs (AMD EPYC).", "RPBE relaxation of a bulk metal in the DFT code (1 atoms): 7 s on 8 vCPUs (AMD EPYC).", "RPBE relaxation of a clean slab, 2 runs (64 atoms): 39 to 376 s each on 16 vCPUs (AMD EPYC).", "RPBE single point of a clean slab, with the search for lower states, in the DFT code (64 atoms): 335 s on 16 vCPUs (AMD EPYC).", "RPBE states of a free atom in the DFT code (1 atoms): 16 s on 8 vCPUs (AMD EPYC).", "RPBE points that settle a minimum, and its search for lower states, in the DFT code, 2 runs (65 atoms): 404 to 795 s each on 16 vCPUs (AMD EPYC, AMD EPYC 9755).", "RPBE points that settle a saddle, and its search for lower states, in the DFT code, 3 runs (65 atoms): 449 to 730 s each on 16 vCPUs (AMD EPYC, Intel Xeon, Intel Xeon 6975P-C)."]}